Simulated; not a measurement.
{"series": "Ca on Bi's site in different crystals", "what_changes": "the host, in order of its band gap", "about": "These values are gathered from the members' own records, and the series may have further members that aren't given here. A pair of members is compared in the methods that have both. The methods disagree on it if two put it in opposite orders, each by more than any stated margin, and it's otherwise too close to tell if one is within that margin. Signs are counted likewise. A percentage is null where the mean size is within the margin. Agreement between methods doesn't show that they're right.", "quantities": [{"quantity": "the acceptor level, at which it turns negative, in eV above the valence-band top", "methods_and_checks": ["Each member is one guest atom in a supercell at one k-point, corrected for the cell's size, and usually by a larger cell in r²SCAN, which in narrow gaps has four. With VASP its structures were searched for in PBEsol and relaxed in r²SCAN, with rVV10 where that is named. The hybrids HSE06 and DD-RSH-CAM, in our DFT code, start mainly from those and from each other's, and r²SCAN's levels are set against HSE06's band edges, so the three aren't independent. Spin–orbit coupling is left out. Where an element has several sites, members may be on different ones. A value that isn't settled is left out, and the members' own records have further doubts. On 104 measured levels r²SCAN was 14% of the gap off on average, which passed our mark. It missed on 3d metals on a site and in Ge. On 105 measured levels HSE06 was 13% of the gap off on average, which passed our mark. It missed on 3d metals on a site, on interstitials and in Ge. On 98 measured levels DD-RSH-CAM was 16% of the gap off on average, which passed our mark. It missed on 3d metals on a site, on interstitials, in Ge, on single acceptors, on interstitial hydrogen and on 3d metals. The tests of the method as it's run here weren't blind: the calculation, and our rules for which values count, were refined after results on those cases had been seen, though nothing was fitted to them. In earlier blind tests against measurement, all three passed our mark on hydrogen and missed it on single donors, and r²SCAN passed it on 3d metals and missed it on single acceptors. A level in the gap is never negative, so the tally of signs says nothing here."], "members": [{"member": "BiSbTe3 (P2/m)", "note": "A hydrogen-like model gives it in each method.", "r²SCAN+rVV10": 0.0, "HSE06": 0.0, "DD-RSH-CAM": 0.0}, {"member": "Bi2Se3 (R-3m)", "note": "A hydrogen-like model gives it in each method.", "r²SCAN+rVV10": 0.0, "HSE06": 0.0, "DD-RSH-CAM": 0.0}, {"member": "Bi2Te3 (R-3m)", "note": "A hydrogen-like model gives it in each method.", "r²SCAN+rVV10": 0.0, "HSE06": 0.0, "DD-RSH-CAM": 0.0}, {"member": "SrBi2Ta2O9 (Cmc2_1)", "note": "It is (+1/−1) in each method. It rests on an O–O bond that is hardly bound to the guest, if at all, in HSE06 and DD-RSH-CAM.", "r²SCAN": 0.87, "HSE06": 0.96, "DD-RSH-CAM": 1.43}], "agreement": {"margin": 0.05, "all methods": {"on_each_member's_sign": {"agree": 1, "disagree": 0, "too_close_to_tell": 3}, "on_each_pair's_order": {"agree": 3, "disagree": 0, "too_close_to_tell": 3}}, "DD-RSH-CAM against HSE06": {"on_each_member's_sign": {"agree": 1, "disagree": 0, "too_close_to_tell": 3}, "on_each_pair's_order": {"agree": 3, "disagree": 0, "too_close_to_tell": 3}, "mean_difference": 0.117, "mean_absolute_difference_as_percent_of_the_mean_size": 49.0, "mean_absolute_difference_in_changes_between_members_as_percent_of_their_mean_size": 49.0}, "r²SCAN+rVV10 against HSE06": {"on_each_member's_sign": {"agree": 0, "disagree": 0, "too_close_to_tell": 3}, "on_each_pair's_order": {"agree": 0, "disagree": 0, "too_close_to_tell": 3}, "mean_difference": 0.0, "mean_absolute_difference_as_percent_of_the_mean_size": null, "mean_absolute_difference_in_changes_between_members_as_percent_of_their_mean_size": null}}}, {"quantity": "formation energy from the elements at 0 K, with the Fermi level in mid-gap, in eV", "methods_and_checks": ["The guest comes from its element at 0 K, and any atom that it replaces returns to its own, so no compound limits their chemical potentials. The Fermi level is in the middle of HSE06's gap, and each method has its own lowest charge there. The elements have r²SCAN's structures and magnetic orders in each method, but for weak moments and moves worth under 0.05 eV, and any change that r²SCAN found in a larger supercell is added in each. Unless it's noted otherwise, the r²SCAN and rev-vdW-DF2 values are VASP's, shifted by our DFT code's difference from it on single points in r²SCAN. The HSE06 value comes from the same code and supercells as its levels, with no dispersion forces. The rev-vdW-DF2 value comes from single points in VASP on r²SCAN's structures and spins, at each charge within 0.5 eV of the lowest in r²SCAN. HSE06's and rev-vdW-DF2's formation energies haven't been checked against measurements."], "members": [{"member": "BiSbTe3 (P2/m)", "r²SCAN+rVV10": -2.96, "HSE06": -2.9, "rev-vdW-DF2": -2.6}, {"member": "Bi2Se3 (R-3m)", "r²SCAN+rVV10": -3.22, "HSE06": -3.12, "rev-vdW-DF2": -2.81}, {"member": "Bi2Te3 (R-3m)", "r²SCAN+rVV10": -2.82, "HSE06": -2.76, "rev-vdW-DF2": -2.43}, {"member": "SrBi2Ta2O9 (Cmc2_1)", "r²SCAN": -3.51, "HSE06": -3.53, "rev-vdW-DF2": -3.31}], "agreement": {"margin": 0.1, "all methods": {"on_each_member's_sign": {"agree": 4, "disagree": 0}, "on_each_pair's_order": {"agree": 6, "disagree": 0}}, "rev-vdW-DF2 against HSE06": {"on_each_member's_sign": {"agree": 4, "disagree": 0}, "on_each_pair's_order": {"agree": 6, "disagree": 0}, "mean_difference": 0.29, "mean_absolute_difference_as_percent_of_the_mean_size": 9.4, "mean_absolute_difference_in_changes_between_members_as_percent_of_their_mean_size": 13.4}, "r²SCAN+rVV10 against HSE06": {"on_each_member's_sign": {"agree": 3, "disagree": 0}, "on_each_pair's_order": {"agree": 3, "disagree": 0}, "mean_difference": -0.0733, "mean_absolute_difference_as_percent_of_the_mean_size": 2.5, "mean_absolute_difference_in_changes_between_members_as_percent_of_their_mean_size": 11.1}}}]}